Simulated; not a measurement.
{"formula": "Y3RuZn2", "space_group": "Cmmm", "property": "electric field gradients and quadrupole couplings", "method": {"name": "r²SCAN", "program": "dft", "known_error": "In our tests on 74 crystals, 83 quadrupole couplings of various elements lay typically 10% from the measured ones, and within 25% four times in five, though small ones can be far off."}, "notes": ["The gradients are for atoms at rest. Vzz is the tensor's principal value of largest size. A coupling is the size of eQVzz/h, for the isotope's tabulated quadrupole moment Q (Stone, IAEA, INDC(NDS)-0833, 2021). A site's number counts its element's sites in the structure's order."], "caution": "Some of these results are doubtful; see the notes after them.", "structure": {"cell": {"a": 4.937, "b": 14.801, "c": 7.088}, "sites": [["Y", "4k", 0, 0, 0.2399], ["Y", "8n", 0, 0.3298, 0.235], ["Ru", "4i", 0, 0.1649, 0], ["Zn", "2b", 0.5, 0, 0], ["Zn", "2c", 0.5, 0, 0.5], ["Zn", "4j", 0, 0.1661, 0.5]], "relaxed_in": "r²SCAN", "starting_structure": "a guess, made by putting other elements into another crystal's structure, and relaxing or resizing it with learned potentials"}, "values": {"sites": {"Y1": {"Vzz_1e21_V_per_m2": 2.94, "asymmetry": 0.26}, "Y2": {"Vzz_1e21_V_per_m2": 1.16, "asymmetry": 0.64}, "Ru": {"Vzz_1e21_V_per_m2": -0.76, "asymmetry": 0.03, "isotope": "101Ru", "quadrupole_coupling_size_MHz": 8.49, "highest_NQR_line_MHz": 2.55}, "Zn1": {"Vzz_1e21_V_per_m2": -0.24, "asymmetry": 0.62, "Vzz_axis": "along c", "isotope": "67Zn", "quadrupole_coupling_size_MHz": 0.7, "highest_NQR_line_MHz": 0.197}, "Zn2": {"Vzz_1e21_V_per_m2": -0.72, "asymmetry": 1.0, "isotope": "67Zn", "quadrupole_coupling_size_MHz": 2.12, "highest_NQR_line_MHz": 0.561}, "Zn3": {"Vzz_1e21_V_per_m2": 0.68, "asymmetry": 0.52, "Vzz_axis": "along c", "isotope": "67Zn", "quadrupole_coupling_size_MHz": 2.01, "highest_NQR_line_MHz": 0.574}}}, "ground_state": {"method": "r²SCAN", "program": "dft", "energy_above_hull_meV_per_atom": 0, "magnetic_order": "none"}, "notes_on_the_results": {"notes": ["At Zn1, a coarser mesh of k-points changes the gradient by 16%.", "At Zn2, a coarser mesh of k-points changes the gradient by 13%.", "At Zn3, a coarser mesh of k-points changes the gradient by 15%.", "At Y1, Y2 and Ru, a coarser mesh of k-points may change the gradient by up to a quarter, or by 0.04 × 10²¹ V/m² where it is small.", "Where the asymmetry is near 1, Vzz's sign and axis say little."]}, "run_times": {"this_property": ["r²SCAN single point with electric field gradients, 2 runs (12 atoms): 10 s (360 k-points) and 19 s (756 k-points) on 16 vCPUs (AMD EPYC)."]}}